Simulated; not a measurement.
{"material": "Hf on GaAs(110)", "family": "semiconductors under one contact", "design": {"semiconductor": "GaAs", "face": "(110)", "contact": "Hf"}, "name": "Hf on GaAs(110)", "semiconductor": "GaAs", "semiconductor_face": "(110)", "contact": "Hf", "contact_structure": "hcp", "contact_space_group": "P6_3/mmc", "spin": "none, so any magnetic order is left out", "terminating_element": null, "segregated_element": null, "method": "Periodic cells of alternating semiconductor and contact, each with two interfaces and its own orientation of the contact, which takes the strain. The learned potential PET-MAD chose each cell's endings and arrangement. Our DFT code then relaxed all but the semiconductor's middle in r²SCAN (PAW, 480 eV). A barrier joins r²SCAN's Fermi level to the bulk's HSE06 band edges through the electrostatic potential in that middle, with spin–orbit coupling in the valence edge. It and the interface energy are means of the cell's two interfaces. The interface energy is against the bulk semiconductor and the strained contact, whose strain energy is the learned potential's, at the chemical potentials given, which are in the middle of any range that is left free, and against the pure element for any added atoms. That with no reservoir has each cell at the potentials that favour it least, of those that the two crystals allow. A relaxation has settled once its forces are under 0.12 eV/Å and the next step promises under 0.03 eV, or once they are under 0.35 eV/Å and two steps have gained under 0.03 eV.", "check_against_measurements": {"summary": "The calculated electron barriers were compared with 84 published values, for cleanly laid metals and a few silicides on 16 semiconductors, and their difference between two semiconductors under one contact was 0.42 eV off (root mean square), or 0.38 eV without two partly finished cases. Diamond, SiC, GaN and ZnO were then set aside, as their barriers had been 0.6 to 1.2 eV off in separate checks of changing the contact, and on the other eleven it was 0.30 eV off, against 0.58 eV for predicting none, with barriers that were 0.16 eV too low on average, and nearly 0.4 eV on ZnS, ZnTe and CdTe. The difference between two contacts on one III–V crystal was worse than predicting none, and so was that between two nitrides or other such compounds on Si or Ge. On Ge, counting a later comparison, six of the seven contacts that were calculated under 0.35 eV measure 0.49 to 0.60. The ordered alloys, InAs, GaSb, AlSb, AlP, BP, BAs, BeTe, CdSe, the polar faces of CdS, compound contacts on any of these but Si and Ge, hole barriers, interface energies and the effect of changing the face are unchecked.", "properties": {"electron barrier": {"bar": "missed, with an error in a change of 0.42 eV, against a bar of 0.40 and 1.50 for predicting no change, once two partly finished cases are counted", "least_change_taken_as_resolved": "0.45 eV"}}, "failed": {"a barrier's change between two contacts on one III–V crystal": "an error in a change of 0.22 eV, against a bar of 0.40 and 0.17 for predicting no change", "a barrier's change between two nitrides or other such compounds on Si or Ge": "an error in a change of 0.36 eV, against a bar of 0.40 and 0.26 for predicting no change"}}, "notes": ["arsenic's chemical potential is against its layers as r²SCAN relaxed them, which lie much further apart than in grey arsenic", "every interface is clean and at 0 K; the search lets the outer 3 to 4 Å of each crystal mix, which for a reactive metal can take up most or all of the contact, as that may be only 11 Å thick", "the search is short and can miss the lowest arrangement, and the barriers have no image lowering or band bending", "the k-mesh is shifted to leave out the zone's centre, so states at a band's very edge aren't sampled; a negative barrier means that the Fermi level lies in the band, and its size is rough", "VASP supplied the band edges' small steps from the k-mesh to the true extrema, and the spin–orbit shift"], "caution": "Some of these results are doubtful; see the notes after them.", "electron_barrier_eV": 0.45, "hole_barrier_eV": 0.77, "hse06_band_gap_eV": 1.23, "interface_energy_J_per_m2": -0.41, "interface_energy_with_no_reservoir_J_per_m2": -0.26, "values_are": "means over the cells", "cells_without_a_result": 0, "barrier_standard_error_eV": 0.12, "barrier_standard_error_is": "from these cells' scatter", "chemical_potentials_against_the_elements_eV": {"Ga": -0.45, "As": -0.45, "Hf": 0.0}, "cells": [{"contact_face": "(10-11)", "contact_strains_percent": [0.3, -1.5], "area_angstrom2": 90.9, "formula": "As51Ga49Hf58", "electron_barrier_eV": 0.44, "hole_barrier_eV": 0.79, "interface_energy_J_per_m2": -0.41, "rough_electron_barriers_at_the_semiconductors_upper_and_lower_faces_from_the_field_in_its_middle_eV": [0.65, 0.22], "depth_of_the_deepest_atom_whose_bonding_differs_from_the_bulks_angstrom": 4.0, "k_mesh": [4, 4, 1], "largest_force_eV_per_angstrom": 0.076, "relaxation_settled": true, "thickest_mixed_layer_angstrom": 3.6, "contact_atoms": 58, "contact_atoms_over_3.6_angstrom_from_the_semiconductors": 23, "structure_from_the_learned_potential": {"lattice_angstrom": [[8.019, 5.671, 0.0], [-8.019, 5.671, 0.0], [-0.27, 1.66, 38.013]], "species": ["Hf", "Hf", "Hf", "Hf", "Hf", "Hf", "Hf", "Hf", "Hf", "Hf", "As", "As", "As", "As", "Hf", "Hf", "Ga", "Hf", "Hf", "Hf", "Ga", "Ga", "Ga", "Hf", "As", "As", "As", "Ga", "As", "Ga", "Ga", "Ga", "Ga", "Ga", "Ga", "Ga", "As", "As", "As", "As", "Ga", "As", "Ga", "As", "Ga", "As", "Ga", "As", "Ga", "As", "Ga", "As", "Ga", "As", "Ga", "As", "Ga", "As", "Ga", "As", "Ga", "As", "Ga", "As", "Ga", "As", "Ga", "As", "Ga", "As", "Ga", "As", "Ga", "As", "Ga", "As", "Ga", "As", "Ga", "As", "Ga", "As", "Ga", "As", "Ga", "As", "Ga", "As", "Ga", "As", "Ga", "As", "Ga", "As", "Ga", "As", "As", "Ga", "As", "As", "As", "Ga", "Ga", "Ga", "Ga", "Ga", "Hf", "Hf", "As", "Ga", "Ga", "Ga", "Hf", "As", "As", "As", "Hf", "As", "Hf", "Hf", "Hf", "Hf", "Hf", "Hf", "Hf", "Hf", "As", "As", "Hf", "Hf", "Hf", "Hf", "Hf", "Hf", "Hf", "Hf", "Hf", "Hf", "Hf", "Hf", "Hf", "Hf", "Hf", "Hf", "Hf", "Hf", "Hf", "Hf", "Hf", "Hf", "Hf", "Hf", "Hf", "Hf", "Hf", "Hf", "Hf", "Hf"], "cartesian_positions_angstrom": [[0.452, 0.976, -15.564], [5.283, 6.576, -15.415], [-1.065, 6.595, -15.365], [2.093, 6.476, -15.423], [-4.434, 6.487, -15.277], [-2.808, 3.836, -15.026], [3.823, 3.878, -14.895], [0.419, 3.919, -14.887], [-0.865, 9.59, -14.882], [2.229, 9.243, -14.643], [-7.058, 5.481, -13.241], [5.541, 5.083, -13.075], [2.138, 4.963, -13.07], [-1.432, 4.991, -13.058], [-1.063, 1.83, -12.943], [-2.682, 7.614, -12.883], [-4.158, 4.964, -12.742], [2.199, 2.107, -12.674], [3.712, 7.151, -12.577], [0.442, 6.994, -12.548], [-0.723, 9.373, -11.74], [0.339, 3.853, -11.586], [3.905, 3.895, -11.493], [1.824, 9.861, -11.033], [5.94, 7.342, -10.268], [2.046, 7.272, -10.177], [-1.913, 7.118, -10.155], [-3.902, 5.653, -10.2], [-6.073, 6.954, -10.08], [-0.31, 11.31, -9.996], [0.064, 5.639, -9.927], [4.064, 5.746, -9.924], [-2.001, 2.851, -8.052], [2.012, 2.742, -8.047], [-2.019, 8.467, -8.048], [2.018, 8.567, -7.973], [-3.976, 4.289, -8.085], [3.999, 4.244, -8.004], [-0.056, 9.918, -7.989], [0.049, 4.227, -7.974], [-4.01, 5.671, -6.015], [2.005, 7.088, -6.015], [0.0, 0.0, -6.015], [-2.005, 7.088, -6.015], [0.0, 5.671, -6.015], [-2.005, 1.418, -6.015], [4.01, 5.671, -6.015], [2.005, 1.418, -6.015], [-2.005, 8.506, -4.01], [-4.01, 4.253, -4.01], [2.005, 2.835, -4.01], [0.0, 9.924, -4.01], [2.005, 8.506, -4.01], [0.0, 4.253, -4.01], [-2.005, 2.835, -4.01], [4.01, 4.253, -4.01], [-8.019, 5.671, -2.005], [-2.005, 7.088, -2.005], [4.01, 5.671, -2.005], [2.005, 1.418, -2.005], [-4.01, 5.671, -2.005], [2.005, 7.088, -2.005], [0.0, 5.671, -2.005], [6.015, 7.088, -2.005], [2.005, 2.835, 0.0], [0.0, 9.924, 0.0], [-2.005, 2.835, 0.0], [4.01, 4.253, 0.0], [-2.005, 8.506, 0.0], [-4.01, 4.253, 0.0], [2.005, 8.506, 0.0], [0.0, 4.253, 0.0], [4.01, 5.671, 2.005], [-6.015, 7.088, 2.005], [0.0, 5.671, 2.005], [-2.005, 1.418, 2.005], [0.0, 0.0, 2.005], [-2.005, 7.088, 2.005], [-4.01, 5.671, 2.005], [2.005, 7.088, 2.005], [-2.005, 2.835, 4.01], [4.01, 4.253, 4.01], [2.005, 8.506, 4.01], [0.0, 4.253, 4.01], [2.005, 2.835, 4.01], [0.0, 9.924, 4.01], [-2.005, 8.506, 4.01], [-4.01, 4.253, 4.01], [0.0, 5.671, 6.015], [-2.005, 1.418, 6.015], [-4.01, 5.671, 6.015], [2.005, 7.088, 6.015], [4.01, 5.671, 6.015], [-6.015, 7.088, 6.015], [0.0, 0.0, 6.015], [-2.005, 7.088, 6.015], [-3.863, 4.284, 8.082], [-1.279, 2.413, 8.147], [-0.374, 4.796, 8.234], [4.332, 4.61, 8.28], [0.013, 9.978, 8.238], [2.095, 8.54, 8.111], [-1.503, 7.157, 8.366], [1.28, 1.96, 8.32], [1.988, 4.267, 8.909], [-4.989, 6.054, 9.224], [-1.984, 9.117, 10.024], [7.673, 6.176, 10.232], [-2.324, 2.203, 10.561], [2.724, 7.388, 10.306], [-0.088, 4.8, 10.736], [3.559, 4.984, 10.792], [2.025, 2.389, 10.999], [0.168, 7.285, 10.984], [-3.351, 7.026, 11.119], [-6.133, 5.259, 11.408], [-3.535, 4.304, 11.339], [-1.402, 10.415, 12.29], [-0.825, 3.234, 12.707], [1.834, 5.792, 12.88], [4.963, 6.72, 12.988], [-3.554, 9.049, 12.872], [0.751, 8.937, 12.891], [-1.448, 6.26, 13.034], [-7.668, 6.393, 13.452], [-4.685, 6.234, 13.511], [1.839, 3.11, 13.57], [3.317, 8.892, 13.507], [-1.429, 10.036, 15.11], [-2.812, 4.34, 15.054], [0.19, 4.419, 15.357], [3.467, 4.465, 15.412], [1.737, 10.121, 15.485], [0.202, 7.424, 15.641], [-2.928, 7.428, 15.674], [-1.452, 1.722, 15.731], [3.373, 7.413, 15.761], [-6.188, 7.463, 15.965], [-1.373, 5.682, 17.756], [-4.573, 5.645, 17.761], [1.794, 5.635, 17.784], [4.994, 5.662, 17.812], [0.199, 11.347, 17.83], [-1.376, 8.738, 18.11], [3.453, 3.034, 18.235], [1.796, 8.688, 18.203], [-3.006, 3.053, 18.079], [0.185, 3.057, 18.258], [0.192, 6.951, 20.232], [-2.986, 6.982, 20.224], [3.426, 6.93, 20.216], [6.582, 6.957, 20.222], [-6.19, 6.93, 20.27], [0.225, 10.01, 20.647], [5.074, 4.333, 20.699], [-4.602, 4.317, 20.59], [-1.459, 4.359, 20.567], [1.877, 4.335, 20.664]]}, "structure_relaxed_in_r2scan": {"lattice_angstrom": [[8.019, 5.671, 0.0], [-8.019, 5.671, 0.0], [-0.232, 1.59, 38.032]], "species": ["Hf", "Hf", "Hf", "Hf", "Hf", "Hf", "Hf", "Hf", "Hf", "Hf", "As", "As", "As", "As", "Hf", "Hf", "Ga", "Hf", "Hf", "Hf", "Ga", "Ga", "Ga", "Hf", "As", "As", "As", "Ga", "As", "Ga", "Ga", "Ga", "Ga", "Ga", "Ga", "Ga", "As", "As", "As", "As", "Ga", "As", "Ga", "As", "Ga", "As", "Ga", "As", "Ga", "As", "Ga", "As", "Ga", "As", "Ga", "As", "Ga", "As", "Ga", "As", "Ga", "As", "Ga", "As", "Ga", "As", "Ga", "As", "Ga", "As", "Ga", "As", "Ga", "As", "Ga", "As", "Ga", "As", "Ga", "As", "Ga", "As", "Ga", "As", "Ga", "As", "Ga", "As", "Ga", "As", "Ga", "As", "Ga", "As", "Ga", "As", "As", "Ga", "As", "As", "As", "Ga", "Ga", "Ga", "Ga", "Ga", "Hf", "Hf", "As", "Ga", "Ga", "Ga", "Hf", "As", "As", "As", "Hf", "As", "Hf", "Hf", "Hf", "Hf", "Hf", "Hf", "Hf", "Hf", "As", "As", "Hf", "Hf", "Hf", "Hf", "Hf", "Hf", "Hf", "Hf", "Hf", "Hf", "Hf", "Hf", "Hf", "Hf", "Hf", "Hf", "Hf", "Hf", "Hf", "Hf", "Hf", "Hf", "Hf", "Hf", "Hf", "Hf", "Hf", "Hf", "Hf", "Hf"], "cartesian_positions_angstrom": [[0.377, 1.062, -15.629], [5.25, 6.638, -15.412], [-1.081, 6.627, -15.398], [2.052, 6.479, -15.473], [-4.493, 6.471, -15.267], [-2.791, 3.912, -15.069], [3.846, 3.922, -14.867], [0.417, 3.934, -14.865], [-0.76, 9.595, -14.819], [2.317, 9.106, -14.494], [-6.884, 5.563, -13.405], [5.585, 5.104, -13.115], [2.137, 4.986, -13.069], [-1.43, 5.033, -13.085], [-1.008, 1.734, -12.873], [-2.705, 7.622, -12.899], [-4.059, 4.994, -12.757], [2.222, 2.159, -12.671], [3.749, 7.106, -12.543], [0.446, 7.002, -12.534], [-0.825, 9.355, -11.69], [0.309, 3.897, -11.617], [3.98, 3.94, -11.514], [1.793, 9.762, -11.246], [5.965, 7.316, -10.251], [2.043, 7.285, -10.152], [-1.97, 7.078, -10.154], [-3.957, 5.585, -10.208], [-6.057, 6.975, -10.111], [-0.223, 11.308, -10.031], [0.031, 5.644, -9.922], [4.056, 5.751, -9.907], [-2.009, 2.847, -8.055], [2.002, 2.746, -8.065], [-2.021, 8.455, -8.073], [2.013, 8.575, -7.975], [-3.986, 4.276, -8.044], [3.991, 4.238, -7.995], [-0.059, 9.927, -7.989], [0.037, 4.226, -7.966], [-4.01, 5.671, -6.015], [2.005, 7.088, -6.015], [0.0, 0.0, -6.015], [-2.005, 7.088, -6.015], [0.0, 5.671, -6.015], [-2.005, 1.418, -6.015], [4.01, 5.671, -6.015], [2.005, 1.418, -6.015], [-2.005, 8.506, -4.01], [-4.01, 4.253, -4.01], [2.005, 2.835, -4.01], [0.0, 9.924, -4.01], [2.005, 8.506, -4.01], [0.0, 4.253, -4.01], [-2.005, 2.835, -4.01], [4.01, 4.253, -4.01], [-8.019, 5.671, -2.005], [-2.005, 7.088, -2.005], [4.01, 5.671, -2.005], [2.005, 1.418, -2.005], [-4.01, 5.671, -2.005], [2.005, 7.088, -2.005], [0.0, 5.671, -2.005], [6.015, 7.088, -2.005], [2.005, 2.835, 0.0], [0.0, 9.924, 0.0], [-2.005, 2.835, 0.0], [4.01, 4.253, 0.0], [-2.005, 8.506, 0.0], [-4.01, 4.253, 0.0], [2.005, 8.506, 0.0], [0.0, 4.253, 0.0], [4.01, 5.671, 2.005], [-6.015, 7.088, 2.005], [0.0, 5.671, 2.005], [-2.005, 1.418, 2.005], [0.0, 0.0, 2.005], [-2.005, 7.088, 2.005], [-4.01, 5.671, 2.005], [2.005, 7.088, 2.005], [-2.005, 2.835, 4.01], [4.01, 4.253, 4.01], [2.005, 8.506, 4.01], [0.0, 4.253, 4.01], [2.005, 2.835, 4.01], [0.0, 9.924, 4.01], [-2.005, 8.506, 4.01], [-4.01, 4.253, 4.01], [0.0, 5.671, 6.015], [-2.005, 1.418, 6.015], [-4.01, 5.671, 6.015], [2.005, 7.088, 6.015], [4.01, 5.671, 6.015], [-6.015, 7.088, 6.015], [0.0, 0.0, 6.015], [-2.005, 7.088, 6.015], [-3.863, 4.27, 8.059], [-1.331, 2.494, 8.164], [-0.324, 4.826, 8.262], [4.35, 4.503, 8.221], [0.037, 10.039, 8.24], [2.095, 8.559, 8.111], [-1.524, 7.197, 8.369], [1.258, 1.884, 8.336], [2.005, 4.222, 8.925], [-5.025, 6.004, 9.281], [-1.984, 9.134, 10.046], [7.662, 6.21, 10.268], [-2.319, 2.23, 10.579], [2.538, 7.272, 10.254], [-0.279, 4.832, 10.754], [3.604, 5.008, 10.74], [1.962, 2.38, 11.006], [0.127, 7.304, 11.009], [-3.356, 7.06, 11.143], [-6.163, 5.238, 11.468], [-3.51, 4.352, 11.366], [-1.396, 10.391, 12.316], [-0.8, 3.259, 12.736], [1.76, 5.624, 12.761], [4.96, 6.756, 12.936], [-3.596, 9.098, 12.848], [0.736, 8.875, 13.004], [-1.452, 6.265, 13.109], [-7.678, 6.364, 13.504], [-4.675, 6.227, 13.537], [1.836, 3.054, 13.609], [3.337, 8.938, 13.513], [-1.435, 10.016, 15.148], [-2.796, 4.318, 15.079], [0.209, 4.355, 15.4], [3.438, 4.357, 15.485], [1.788, 10.072, 15.527], [0.208, 7.405, 15.736], [-2.933, 7.412, 15.757], [-1.455, 1.694, 15.775], [3.367, 7.347, 15.749], [-6.164, 7.412, 16.043], [-1.377, 5.659, 17.76], [-4.552, 5.607, 17.809], [1.81, 5.592, 17.817], [5.01, 5.626, 17.822], [0.175, 11.32, 17.83], [-1.349, 8.713, 18.149], [3.478, 2.991, 18.284], [1.797, 8.641, 18.247], [-3.026, 3.012, 18.093], [0.164, 3.018, 18.297], [0.189, 6.909, 20.243], [-2.985, 6.976, 20.215], [3.454, 6.903, 20.244], [6.556, 6.95, 20.212], [-6.205, 6.915, 20.241], [0.22, 9.96, 20.651], [5.09, 4.306, 20.756], [-4.593, 4.303, 20.638], [-1.493, 4.327, 20.529], [1.926, 4.293, 20.706]]}}, {"contact_face": "(0001)", "contact_strains_percent": [2.4, -6.0], "area_angstrom2": 68.2, "formula": "As46Ga45Hf48", "electron_barrier_eV": 0.77, "hole_barrier_eV": 0.45, "interface_energy_J_per_m2": -0.54, "k_mesh": [6, 2, 1], "largest_force_eV_per_angstrom": 0.119, "relaxation_settled": true, "thickest_mixed_layer_angstrom": 4.8, "contact_atoms": 48, "contact_atoms_over_3.6_angstrom_from_the_semiconductors": 20, "structure_from_the_learned_potential": {"lattice_angstrom": [[0.0, 5.671, 0.0], [-12.029, 0.0, 0.0], [5.418, 0.85, 45.196]], "species": ["Hf", "Hf", "Hf", "Hf", "Hf", "Hf", "Hf", "Hf", "Ga", "Hf", "Hf", "Hf", "Hf", "Hf", "Hf", "As", "Hf", "As", "Ga", "As", "Ga", "As", "Hf", "As", "Ga", "Ga", "As", "Ga", "As", "As", "As", "Ga", "Ga", "Ga", "Ga", "Ga", "Ga", "As", "As", "As", "Ga", "As", "Ga", "As", "Ga", "As", "Ga", "As", "Ga", "As", "Ga", "As", "Ga", "As", "Ga", "As", "Ga", "As", "Ga", "As", "Ga", "As", "Ga", "As", "Ga", "As", "Ga", "As", "Ga", "As", "Ga", "As", "Ga", "As", "Ga", "As", "Ga", "As", "Ga", "As", "Ga", "As", "As", "As", "Ga", "Ga", "Ga", "As", "Ga", "Ga", "As", "As", "As", "Ga", "Ga", "Ga", "Hf", "Hf", "Ga", "Ga", "As", "As", "As", "Ga", "Hf", "Hf", "Hf", "Hf", "Hf", "Hf", "Ga", "As", "As", "As", "As", "Hf", "Hf", "Hf", "Hf", "Hf", "Hf", "Hf", "Hf", "Hf", "Hf", "Hf", "Hf", "Hf", "Hf", "Hf", "Hf", "Hf", "Hf", "Hf", "Hf", "Hf", "Hf", "Hf", "Hf"], "cartesian_positions_angstrom": [[-7.654, 2.685, -19.118], [-1.674, 2.432, -18.958], [-9.078, 5.476, -19.087], [-0.083, 5.303, -18.718], [-6.118, 5.494, -18.826], [-4.76, 2.556, -18.462], [-3.16, 5.464, -18.402], [-10.61, 2.297, -18.276], [-0.618, 3.58, -16.76], [-7.87, 1.128, -16.527], [-3.244, 3.518, -16.157], [-6.513, 3.843, -16.291], [-10.328, 5.229, -16.133], [-1.374, 0.565, -15.966], [-4.812, 0.758, -15.888], [-10.055, 2.566, -15.588], [-0.407, 3.097, -14.151], [-2.906, 1.842, -14.072], [-7.846, 5.321, -14.241], [-6.69, 2.015, -14.149], [-3.216, 4.961, -13.935], [-11.625, 0.26, -13.811], [-9.472, 1.911, -13.086], [-8.274, 4.303, -12.07], [-6.12, 3.036, -11.941], [-1.956, 2.825, -11.84], [-3.982, 4.24, -11.785], [-11.46, 3.968, -11.838], [-10.067, 1.552, -10.257], [-6.073, 1.441, -10.046], [-1.906, 1.299, -9.961], [-8.136, 5.731, -10.005], [-11.874, 5.559, -10.015], [-4.024, 5.755, -9.911], [-10.02, 2.812, -8.08], [-1.968, 2.822, -8.022], [-6.035, 2.843, -8.024], [-8.04, 4.265, -8.036], [-4.009, 4.232, -7.996], [-11.999, 4.243, -7.976], [0.0, 0.0, -6.015], [-2.005, 1.418, -6.015], [-8.019, 0.0, -6.015], [-10.024, 1.418, -6.015], [-4.01, 0.0, -6.015], [-6.015, 1.418, -6.015], [-10.024, 2.835, -4.01], [0.0, 4.253, -4.01], [-6.015, 2.835, -4.01], [-8.019, 4.253, -4.01], [-2.005, 2.835, -4.01], [-4.01, 4.253, -4.01], [-8.019, 0.0, -2.005], [-10.024, 1.418, -2.005], [-4.01, 0.0, -2.005], [-6.015, 1.418, -2.005], [0.0, 0.0, -2.005], [-2.005, 1.418, -2.005], [-6.015, 2.835, 0.0], [-8.019, 4.253, 0.0], [-2.005, 2.835, 0.0], [-4.01, 4.253, 0.0], [-10.024, 2.835, 0.0], [-12.029, 4.253, 0.0], [-4.01, 0.0, 2.005], [-6.015, 1.418, 2.005], [0.0, 0.0, 2.005], [-2.005, 1.418, 2.005], [-8.019, 0.0, 2.005], [-10.024, 1.418, 2.005], [-2.005, 2.835, 4.01], [-4.01, 4.253, 4.01], [-10.024, 2.835, 4.01], [-12.029, 4.253, 4.01], [-6.015, 2.835, 4.01], [-8.019, 4.253, 4.01], [0.0, 0.0, 6.015], [-2.005, 1.418, 6.015], [-8.019, 0.0, 6.015], [-10.024, 1.418, 6.015], [-4.01, 0.0, 6.015], [-6.015, 1.418, 6.015], [-0.01, 4.218, 8.02], [-7.964, 4.265, 8.005], [-5.988, 2.805, 8.033], [-2.083, 2.913, 7.958], [-9.969, 2.875, 7.954], [-4.057, 4.352, 8.151], [-12.059, 5.645, 10.013], [-7.747, 5.452, 10.161], [-9.836, 1.245, 9.841], [-2.01, 1.534, 9.968], [-6.057, 1.608, 10.161], [-4.053, 5.774, 10.322], [1.572, 3.11, 11.333], [-6.784, 3.598, 11.706], [-10.515, 0.218, 12.339], [-1.478, 1.327, 12.49], [-4.301, 4.888, 12.785], [-8.504, 2.081, 13.39], [-0.823, 4.586, 13.168], [-3.897, 1.959, 13.444], [-8.92, 4.562, 14.109], [-6.735, 0.486, 14.194], [-11.141, 2.816, 13.906], [-6.107, 3.404, 14.432], [-2.15, 3.27, 15.147], [0.654, 0.168, 15.564], [-4.462, 0.379, 15.71], [-9.164, 3.287, 16.453], [-6.783, 1.78, 16.64], [-1.93, -0.025, 16.341], [0.177, 2.823, 16.467], [-4.379, 3.142, 16.65], [-9.109, 0.461, 17.102], [-6.563, 4.634, 17.743], [-1.996, 1.886, 18.129], [-0.368, 4.623, 18.454], [-3.488, 4.758, 18.637], [-10.944, 1.79, 18.828], [-5.028, 1.537, 18.824], [-9.274, 4.686, 19.365], [-7.959, 2.088, 19.172], [-5.491, 3.468, 20.966], [-3.868, 0.458, 21.449], [-8.376, 3.35, 21.991], [-6.85, 0.463, 21.216], [-11.347, 3.556, 21.344], [-9.958, 0.778, 21.575], [-2.302, 3.387, 20.895], [-0.929, 0.632, 20.833], [-5.43, 4.944, 23.866], [-3.727, 2.549, 23.614], [-8.347, 5.466, 24.035], [-6.524, 2.126, 24.007], [-11.227, 5.009, 24.07], [-10.075, 2.2, 24.183], [-2.1, 5.106, 23.557], [-0.877, 2.225, 23.587]]}, "structure_relaxed_in_r2scan": {"lattice_angstrom": [[0.0, 5.671, 0.0], [-12.029, 0.0, 0.0], [5.276, 0.795, 45.205]], "species": ["Hf", "Hf", "Hf", "Hf", "Hf", "Hf", "Hf", "Hf", "Ga", "Hf", "Hf", "Hf", "Hf", "Hf", "Hf", "As", "Hf", "As", "Ga", "As", "Ga", "As", "Hf", "As", "Ga", "Ga", "As", "Ga", "As", "As", "As", "Ga", "Ga", "Ga", "Ga", "Ga", "Ga", "As", "As", "As", "Ga", "As", "Ga", "As", "Ga", "As", "Ga", "As", "Ga", "As", "Ga", "As", "Ga", "As", "Ga", "As", "Ga", "As", "Ga", "As", "Ga", "As", "Ga", "As", "Ga", "As", "Ga", "As", "Ga", "As", "Ga", "As", "Ga", "As", "Ga", "As", "Ga", "As", "Ga", "As", "Ga", "As", "As", "As", "Ga", "Ga", "Ga", "As", "Ga", "Ga", "As", "As", "As", "Ga", "Ga", "Ga", "Hf", "Hf", "Ga", "Ga", "As", "As", "As", "Ga", "Hf", "Hf", "Hf", "Hf", "Hf", "Hf", "Ga", "As", "As", "As", "As", "Hf", "Hf", "Hf", "Hf", "Hf", "Hf", "Hf", "Hf", "Hf", "Hf", "Hf", "Hf", "Hf", "Hf", "Hf", "Hf", "Hf", "Hf", "Hf", "Hf", "Hf", "Hf", "Hf", "Hf"], "cartesian_positions_angstrom": [[-7.744, 2.686, -19.097], [-1.653, 2.445, -18.979], [-9.025, 5.558, -19.205], [-0.091, 5.267, -18.685], [-6.053, 5.446, -18.826], [-4.749, 2.48, -18.491], [-3.11, 5.456, -18.382], [-10.633, 2.209, -18.226], [-0.585, 3.555, -16.724], [-7.881, 1.061, -16.579], [-3.233, 3.498, -16.159], [-6.553, 3.829, -16.34], [-10.358, 5.245, -16.086], [-1.403, 0.53, -15.98], [-4.837, 0.711, -15.912], [-10.085, 2.586, -15.559], [-0.455, 3.037, -14.11], [-2.973, 1.868, -14.059], [-7.72, 5.296, -14.246], [-6.796, 2.097, -14.168], [-3.166, 4.979, -13.924], [-11.659, 0.253, -13.781], [-9.466, 1.836, -13.067], [-8.312, 4.326, -12.064], [-6.135, 3.047, -11.955], [-1.972, 2.826, -11.808], [-3.99, 4.24, -11.791], [-11.349, 3.893, -11.826], [-10.06, 1.572, -10.225], [-6.073, 1.453, -10.055], [-1.898, 1.281, -9.956], [-8.123, 5.747, -10.009], [-11.843, 5.535, -10.052], [-4.026, 5.762, -9.919], [-10.026, 2.828, -8.059], [-1.97, 2.822, -8.023], [-6.04, 2.85, -8.022], [-8.04, 4.278, -8.033], [-4.013, 4.235, -8.002], [-12.009, 4.252, -7.974], [0.0, 0.0, -6.015], [-2.005, 1.418, -6.015], [-8.019, 0.0, -6.015], [-10.024, 1.418, -6.015], [-4.01, 0.0, -6.015], [-6.015, 1.418, -6.015], [-10.024, 2.835, -4.01], [0.0, 4.253, -4.01], [-6.015, 2.835, -4.01], [-8.019, 4.253, -4.01], [-2.005, 2.835, -4.01], [-4.01, 4.253, -4.01], [-8.019, 0.0, -2.005], [-10.024, 1.418, -2.005], [-4.01, 0.0, -2.005], [-6.015, 1.418, -2.005], [0.0, 0.0, -2.005], [-2.005, 1.418, -2.005], [-6.015, 2.835, 0.0], [-8.019, 4.253, 0.0], [-2.005, 2.835, 0.0], [-4.01, 4.253, 0.0], [-10.024, 2.835, 0.0], [-12.029, 4.253, 0.0], [-4.01, 0.0, 2.005], [-6.015, 1.418, 2.005], [0.0, 0.0, 2.005], [-2.005, 1.418, 2.005], [-8.019, 0.0, 2.005], [-10.024, 1.418, 2.005], [-2.005, 2.835, 4.01], [-4.01, 4.253, 4.01], [-10.024, 2.835, 4.01], [-12.029, 4.253, 4.01], [-6.015, 2.835, 4.01], [-8.019, 4.253, 4.01], [0.0, 0.0, 6.015], [-2.005, 1.418, 6.015], [-8.019, 0.0, 6.015], [-10.024, 1.418, 6.015], [-4.01, 0.0, 6.015], [-6.015, 1.418, 6.015], [-0.022, 4.195, 7.97], [-7.964, 4.276, 8.022], [-5.988, 2.806, 8.041], [-2.093, 2.898, 7.957], [-9.965, 2.892, 7.934], [-4.053, 4.355, 8.169], [-12.046, 5.525, 9.988], [-7.811, 5.448, 10.225], [-9.916, 1.215, 9.772], [-1.954, 1.484, 9.942], [-6.07, 1.582, 10.167], [-4.02, 5.769, 10.375], [1.474, 3.059, 11.272], [-6.754, 3.544, 11.734], [-10.504, 0.137, 12.26], [-1.58, 1.24, 12.472], [-4.237, 4.936, 12.888], [-8.53, 2.002, 13.455], [-0.736, 4.583, 13.277], [-3.927, 2.036, 13.395], [-8.898, 4.532, 14.036], [-6.784, 0.482, 14.406], [-11.124, 2.718, 13.871], [-6.084, 3.421, 14.445], [-2.197, 3.32, 15.122], [0.674, 0.097, 15.591], [-4.438, 0.44, 15.684], [-9.169, 3.27, 16.42], [-6.717, 1.835, 16.688], [-1.914, -0.007, 16.344], [0.17, 2.81, 16.43], [-4.369, 3.181, 16.692], [-9.09, 0.454, 17.097], [-6.54, 4.666, 17.787], [-1.945, 1.859, 18.173], [-0.35, 4.612, 18.476], [-3.447, 4.788, 18.674], [-10.938, 1.778, 18.802], [-4.98, 1.587, 18.86], [-9.306, 4.636, 19.336], [-7.951, 2.055, 19.167], [-5.538, 3.553, 20.935], [-3.845, 0.396, 21.527], [-8.383, 3.293, 21.995], [-6.754, 0.629, 21.261], [-11.319, 3.495, 21.368], [-9.935, 0.725, 21.496], [-2.295, 3.42, 20.885], [-0.909, 0.65, 20.862], [-5.489, 4.922, 23.906], [-3.78, 2.623, 23.536], [-8.351, 5.449, 23.957], [-6.542, 2.1, 24.065], [-11.182, 4.919, 24.13], [-10.145, 2.101, 24.138], [-2.086, 5.129, 23.632], [-0.948, 2.349, 23.668]]}}, {"contact_face": "(0001)", "contact_strains_percent": [2.4, 0.3], "area_angstrom2": 91.0, "formula": "As52Ga47Hf62", "electron_barrier_eV": 0.23, "hole_barrier_eV": 0.99, "interface_energy_J_per_m2": -0.33, "rough_electron_barriers_at_the_semiconductors_upper_and_lower_faces_from_the_field_in_its_middle_eV": [0.01, 0.45], "depth_of_the_deepest_atom_whose_bonding_differs_from_the_bulks_angstrom": 4.0, "k_mesh": [6, 2, 1], "largest_force_eV_per_angstrom": 0.082, "relaxation_settled": true, "thickest_mixed_layer_angstrom": 3.0, "contact_atoms": 62, "contact_atoms_over_3.6_angstrom_from_the_semiconductors": 30, "structure_from_the_learned_potential": {"lattice_angstrom": [[0.0, 5.671, 0.0], [-16.039, 0.0, 0.0], [-4.052, -1.316, 39.595]], "species": ["Hf", "Hf", "Hf", "Hf", "Hf", "Hf", "Hf", "Hf", "Hf", "Hf", "As", "As", "As", "As", "Hf", "Hf", "Hf", "Hf", "Hf", "Hf", "Hf", "As", "As", "Hf", "Hf", "As", "Hf", "As", "Ga", "Ga", "Ga", "Ga", "Ga", "As", "Ga", "Ga", "As", "As", "As", "Ga", "As", "Ga", "As", "Ga", "As", "Ga", "As", "Ga", "As", "Ga", "As", "Ga", "As", "Ga", "As", "Ga", "As", "Ga", "As", "Ga", "As", "Ga", "As", "Ga", "As", "Ga", "As", "Ga", "As", "Ga", "As", "Ga", "As", "Ga", "As", "Ga", "As", "Ga", "As", "Ga", "As", "Ga", "As", "Ga", "As", "Ga", "As", "Ga", "As", "Ga", "As", "Ga", "As", "Ga", "As", "As", "As", "As", "As", "Ga", "Ga", "Ga", "Ga", "Ga", "Ga", "Ga", "As", "As", "As", "As", "Ga", "Hf", "Hf", "As", "Ga", "Ga", "Ga", "Ga", "As", "As", "As", "Hf", "Hf", "Hf", "Hf", "Hf", "Hf", "Hf", "Hf", "Hf", "Hf", "Hf", "Hf", "Hf", "Hf", "Hf", "Hf", "Hf", "Hf", "Hf", "Hf", "Hf", "Hf", "Hf", "Hf", "Hf", "Hf", "Hf", "Hf", "Hf", "Hf", "Hf", "Hf", "Hf", "Hf", "Hf", "Hf", "Hf", "Hf", "Hf", "Hf"], "cartesian_positions_angstrom": [[-12.982, 4.762, -15.351], [-3.243, 4.855, -15.284], [-1.619, 1.89, -15.191], [-6.224, 4.893, -15.208], [-9.304, 4.931, -15.093], [-4.742, 1.909, -15.123], [-7.87, 1.992, -15.032], [-0.166, 4.96, -14.744], [-14.427, 1.871, -15.026], [-11.258, 1.839, -14.68], [-11.192, 4.524, -13.444], [-2.307, 3.466, -13.104], [-14.52, 3.826, -13.093], [-7.709, 3.937, -13.042], [-5.009, 3.605, -12.678], [-13.29, 0.395, -12.571], [-3.355, 0.713, -12.535], [-6.566, 0.696, -12.398], [-0.141, 1.971, -12.253], [-12.396, 2.992, -11.642], [-9.728, 0.228, -11.725], [-10.044, 2.703, -10.522], [-1.593, 0.579, -10.523], [-15.39, 4.728, -10.648], [-7.485, 3.262, -10.442], [-4.852, 2.081, -10.484], [-2.431, 3.596, -10.388], [-14.284, 1.582, -10.192], [-5.008, 5.142, -10.332], [-12.121, 5.44, -10.18], [-7.57, 0.472, -9.767], [-1.956, 2.465, -8.106], [-10.097, 2.951, -8.023], [-4.047, 4.339, -8.13], [-14.116, 2.858, -7.972], [-5.981, 2.749, -8.056], [-0.087, 4.227, -8.115], [-8.037, 4.363, -8.014], [-12.133, 4.331, -8.002], [-12.029, 0.0, -6.015], [-14.034, 1.418, -6.015], [-8.019, 0.0, -6.015], [-10.024, 1.418, -6.015], [-4.01, 0.0, -6.015], [-6.015, 1.418, -6.015], [0.0, 0.0, -6.015], [-2.005, 1.418, -6.015], [-10.024, 2.835, -4.01], [-12.029, 4.253, -4.01], [-6.015, 2.835, -4.01], [-8.019, 4.253, -4.01], [-2.005, 2.835, -4.01], [-4.01, 4.253, -4.01], [-14.034, 2.835, -4.01], [0.0, 4.253, -4.01], [-8.019, 0.0, -2.005], [-10.024, 1.418, -2.005], [-4.01, 0.0, -2.005], [-6.015, 1.418, -2.005], [0.0, 0.0, -2.005], [-2.005, 1.418, -2.005], [-12.029, 0.0, -2.005], [-14.034, 1.418, -2.005], [-6.015, 2.835, 0.0], [-8.019, 4.253, 0.0], [-2.005, 2.835, 0.0], [-4.01, 4.253, 0.0], [-14.034, 2.835, 0.0], [0.0, 4.253, 0.0], [-10.024, 2.835, 0.0], [-12.029, 4.253, 0.0], [-4.01, 0.0, 2.005], [-6.015, 1.418, 2.005], [0.0, 0.0, 2.005], [-2.005, 1.418, 2.005], [-12.029, 0.0, 2.005], [-14.034, 1.418, 2.005], [-8.019, 0.0, 2.005], [-10.024, 1.418, 2.005], [-2.005, 2.835, 4.01], [-4.01, 4.253, 4.01], [-14.034, 2.835, 4.01], [0.0, 4.253, 4.01], [-10.024, 2.835, 4.01], [-12.029, 4.253, 4.01], [-6.015, 2.835, 4.01], [-8.019, 4.253, 4.01], [0.0, 0.0, 6.015], [-2.005, 1.418, 6.015], [-12.029, 0.0, 6.015], [-14.034, 1.418, 6.015], [-8.019, 0.0, 6.015], [-10.024, 1.418, 6.015], [-4.01, 0.0, 6.015], [-6.015, 1.418, 6.015], [-8.031, 4.214, 8.021], [-16.031, 4.222, 8.029], [-12.036, 4.233, 8.055], [-4.006, 4.289, 8.081], [-5.999, 2.872, 7.958], [-2.015, 2.869, 7.962], [-10.062, 2.808, 8.01], [-14.008, 2.807, 8.012], [-7.953, 5.514, 10.054], [-0.062, 5.511, 10.073], [-4.005, 5.746, 10.078], [-9.99, 1.313, 9.992], [-14.076, 1.319, 10.004], [-6.037, 1.541, 9.995], [-1.975, 1.544, 10.004], [-12.039, 5.493, 10.163], [-16.028, 2.088, 11.921], [-8.046, 2.117, 11.884], [-12.048, 4.217, 12.276], [-2.763, 2.343, 12.311], [-5.254, 2.348, 12.296], [-10.795, 1.841, 12.301], [-13.277, 1.843, 12.313], [-4.008, 5.622, 12.523], [-8.031, 4.902, 12.538], [0.0, 4.893, 12.572], [-13.864, 3.701, 14.288], [-10.204, 3.714, 14.243], [-5.915, 0.484, 14.36], [-2.108, 0.476, 14.386], [-12.036, 0.589, 14.459], [-4.008, 3.638, 14.472], [-15.097, 0.871, 14.534], [-8.97, 0.892, 14.489], [-0.947, 3.281, 14.548], [-7.072, 3.291, 14.508], [-4.01, 1.576, 16.782], [-12.046, 4.486, 16.876], [-15.266, 4.471, 16.952], [-8.817, 4.489, 16.864], [-5.595, 4.482, 16.949], [-2.4, 4.454, 16.994], [-13.62, 1.696, 16.996], [-10.458, 1.708, 16.947], [-0.814, 1.613, 17.063], [-7.191, 1.597, 17.001], [-7.234, 3.541, 19.416], [-5.56, 0.666, 19.469], [-10.429, 3.525, 19.396], [-8.842, 0.682, 19.431], [-13.625, 3.498, 19.474], [-12.043, 0.692, 19.489], [-0.783, 3.5, 19.584], [-15.218, 0.646, 19.55], [-4.025, 3.437, 19.471], [-2.438, 0.676, 19.486], [-7.225, 1.638, 21.918], [-5.606, 4.427, 21.966], [-10.422, 1.676, 21.981], [-8.808, 4.517, 21.866], [-13.657, 1.627, 22.162], [-11.963, 4.505, 21.953], [-0.781, 1.427, 22.093], [-15.126, 4.49, 22.071], [-3.947, 1.72, 22.073], [-2.575, 4.51, 21.978]]}, "structure_relaxed_in_r2scan": {"lattice_angstrom": [[0.0, 5.671, 0.0], [-16.039, 0.0, 0.0], [-4.124, -1.327, 39.606]], "species": ["Hf", "Hf", "Hf", "Hf", "Hf", "Hf", "Hf", "Hf", "Hf", "Hf", "As", "As", "As", "As", "Hf", "Hf", "Hf", "Hf", "Hf", "Hf", "Hf", "As", "As", "Hf", "Hf", "As", "Hf", "As", "Ga", "Ga", "Ga", "Ga", "Ga", "As", "Ga", "Ga", "As", "As", "As", "Ga", "As", "Ga", "As", "Ga", "As", "Ga", "As", "Ga", "As", "Ga", "As", "Ga", "As", "Ga", "As", "Ga", "As", "Ga", "As", "Ga", "As", "Ga", "As", "Ga", "As", "Ga", "As", "Ga", "As", "Ga", "As", "Ga", "As", "Ga", "As", "Ga", "As", "Ga", "As", "Ga", "As", "Ga", "As", "Ga", "As", "Ga", "As", "Ga", "As", "Ga", "As", "Ga", "As", "Ga", "As", "As", "As", "As", "As", "Ga", "Ga", "Ga", "Ga", "Ga", "Ga", "Ga", "As", "As", "As", "As", "Ga", "Hf", "Hf", "As", "Ga", "Ga", "Ga", "Ga", "As", "As", "As", "Hf", "Hf", "Hf", "Hf", "Hf", "Hf", "Hf", "Hf", "Hf", "Hf", "Hf", "Hf", "Hf", "Hf", "Hf", "Hf", "Hf", "Hf", "Hf", "Hf", "Hf", "Hf", "Hf", "Hf", "Hf", "Hf", "Hf", "Hf", "Hf", "Hf", "Hf", "Hf", "Hf", "Hf", "Hf", "Hf", "Hf", "Hf", "Hf", "Hf"], "cartesian_positions_angstrom": [[-12.899, 4.806, -15.436], [-3.14, 4.761, -15.38], [-1.594, 1.824, -15.388], [-6.186, 4.892, -15.154], [-9.296, 5.016, -14.99], [-4.627, 1.917, -15.204], [-7.757, 1.976, -15.096], [0.035, 5.031, -14.917], [-14.279, 1.865, -15.077], [-11.187, 1.872, -14.712], [-11.273, 4.39, -13.411], [-2.491, 3.179, -13.246], [-14.563, 3.711, -13.085], [-7.79, 3.782, -13.04], [-5.125, 3.465, -12.668], [-13.349, 0.377, -12.63], [-3.468, 0.558, -12.655], [-6.666, 0.545, -12.349], [-0.231, 1.839, -12.298], [-12.399, 2.935, -11.525], [-9.854, 0.026, -11.625], [-10.01, 2.654, -10.528], [-1.676, 0.342, -10.724], [-15.4, 4.639, -10.643], [-7.465, 3.234, -10.407], [-4.881, 1.93, -10.52], [-2.514, 3.428, -10.51], [-14.424, 1.617, -10.214], [-5.014, 5.029, -10.34], [-12.372, 5.472, -10.179], [-7.604, 0.479, -9.743], [-1.924, 2.523, -8.126], [-10.084, 2.961, -8.033], [-4.05, 4.307, -8.119], [-14.114, 2.834, -7.979], [-5.986, 2.725, -8.07], [-0.046, 4.25, -8.051], [-8.044, 4.366, -7.991], [-12.143, 4.318, -8.013], [-12.029, 0.0, -6.015], [-14.034, 1.418, -6.015], [-8.019, 0.0, -6.015], [-10.024, 1.418, -6.015], [-4.01, 0.0, -6.015], [-6.015, 1.418, -6.015], [0.0, 0.0, -6.015], [-2.005, 1.418, -6.015], [-10.024, 2.835, -4.01], [-12.029, 4.253, -4.01], [-6.015, 2.835, -4.01], [-8.019, 4.253, -4.01], [-2.005, 2.835, -4.01], [-4.01, 4.253, -4.01], [-14.034, 2.835, -4.01], [0.0, 4.253, -4.01], [-8.019, 0.0, -2.005], [-10.024, 1.418, -2.005], [-4.01, 0.0, -2.005], [-6.015, 1.418, -2.005], [0.0, 0.0, -2.005], [-2.005, 1.418, -2.005], [-12.029, 0.0, -2.005], [-14.034, 1.418, -2.005], [-6.015, 2.835, 0.0], [-8.019, 4.253, 0.0], [-2.005, 2.835, 0.0], [-4.01, 4.253, 0.0], [-14.034, 2.835, 0.0], [0.0, 4.253, 0.0], [-10.024, 2.835, 0.0], [-12.029, 4.253, 0.0], [-4.01, 0.0, 2.005], [-6.015, 1.418, 2.005], [0.0, 0.0, 2.005], [-2.005, 1.418, 2.005], [-12.029, 0.0, 2.005], [-14.034, 1.418, 2.005], [-8.019, 0.0, 2.005], [-10.024, 1.418, 2.005], [-2.005, 2.835, 4.01], [-4.01, 4.253, 4.01], [-14.034, 2.835, 4.01], [0.0, 4.253, 4.01], [-10.024, 2.835, 4.01], [-12.029, 4.253, 4.01], [-6.015, 2.835, 4.01], [-8.019, 4.253, 4.01], [0.0, 0.0, 6.015], [-2.005, 1.418, 6.015], [-12.029, 0.0, 6.015], [-14.034, 1.418, 6.015], [-8.019, 0.0, 6.015], [-10.024, 1.418, 6.015], [-4.01, 0.0, 6.015], [-6.015, 1.418, 6.015], [-8.02, 4.222, 8.008], [-16.041, 4.228, 8.014], [-12.034, 4.211, 8.016], [-4.008, 4.308, 8.058], [-5.992, 2.872, 7.976], [-2.024, 2.87, 7.981], [-10.04, 2.81, 8.022], [-14.028, 2.81, 8.022], [-7.942, 5.522, 10.048], [-0.08, 5.516, 10.065], [-4.003, 5.779, 10.065], [-10.007, 1.296, 9.96], [-14.064, 1.316, 9.976], [-6.031, 1.576, 10.023], [-1.98, 1.58, 10.036], [-12.047, 5.491, 10.102], [-16.035, 1.985, 11.971], [-8.028, 2.039, 11.928], [-12.065, 4.356, 12.303], [-2.766, 2.336, 12.413], [-5.24, 2.378, 12.388], [-10.787, 1.86, 12.28], [-13.267, 1.896, 12.288], [-4.004, 5.533, 12.499], [-8.046, 4.85, 12.505], [0.017, 4.815, 12.537], [-13.823, 3.599, 14.38], [-10.221, 3.653, 14.274], [-5.91, 0.44, 14.341], [-2.109, 0.413, 14.383], [-12.048, 0.569, 14.448], [-3.992, 3.659, 14.616], [-15.141, 0.771, 14.556], [-8.938, 0.832, 14.512], [-0.934, 3.248, 14.553], [-7.062, 3.264, 14.494], [-4.021, 1.387, 16.735], [-12.041, 4.491, 16.9], [-15.27, 4.389, 16.995], [-8.832, 4.378, 16.834], [-5.69, 4.48, 16.962], [-2.297, 4.437, 17.056], [-13.608, 1.66, 16.982], [-10.519, 1.701, 16.91], [-0.87, 1.606, 17.07], [-7.1, 1.566, 17.022], [-7.278, 3.576, 19.377], [-5.488, 0.618, 19.485], [-10.423, 3.495, 19.405], [-8.908, 0.634, 19.351], [-13.631, 3.463, 19.512], [-12.055, 0.698, 19.507], [-0.739, 3.501, 19.678], [-15.181, 0.606, 19.538], [-4.04, 3.348, 19.402], [-2.428, 0.679, 19.49], [-7.303, 1.571, 21.822], [-5.609, 4.242, 21.901], [-10.403, 1.64, 21.985], [-8.842, 4.489, 21.887], [-13.692, 1.685, 22.236], [-11.993, 4.433, 21.998], [-0.756, 1.349, 22.062], [-15.069, 4.545, 22.128], [-3.871, 1.721, 22.098], [-2.662, 4.502, 21.936]]}}, {"contact_face": "(0001)", "contact_strains_percent": [-0.2, -6.5], "area_angstrom2": 90.9, "formula": "As54Ga48Hf65", "electron_barrier_eV": 0.36, "hole_barrier_eV": 0.86, "interface_energy_J_per_m2": -0.34, "rough_electron_barriers_at_the_semiconductors_upper_and_lower_faces_from_the_field_in_its_middle_eV": [0.24, 0.48], "depth_of_the_deepest_atom_whose_bonding_differs_from_the_bulks_angstrom": 4.1, "k_mesh": [4, 2, 1], "largest_force_eV_per_angstrom": 0.047, "relaxation_settled": true, "thickest_mixed_layer_angstrom": 2.8, "contact_atoms": 65, "contact_atoms_over_3.6_angstrom_from_the_semiconductors": 33, "structure_from_the_learned_potential": {"lattice_angstrom": [[8.019, 0.0, 0.0], [0.0, 11.341, 0.0], [-2.102, 5.727, 40.008]], "species": ["Hf", "Hf", "Hf", "Hf", "Hf", "Hf", "Hf", "Hf", "Hf", "Hf", "Hf", "As", "As", "As", "As", "As", "Hf", "Hf", "Hf", "Hf", "Hf", "Hf", "Hf", "Hf", "As", "Hf", "As", "Ga", "Ga", "As", "Ga", "Ga", "As", "Ga", "Ga", "Ga", "As", "As", "As", "Ga", "As", "Ga", "As", "Ga", "As", "Ga", "As", "Ga", "As", "Ga", "As", "Ga", "As", "Ga", "As", "Ga", "As", "Ga", "As", "Ga", "As", "Ga", "As", "Ga", "As", "Ga", "As", "Ga", "As", "Ga", "As", "Ga", "As", "Ga", "As", "Ga", "As", "Ga", "As", "Ga", "As", "Ga", "As", "Ga", "As", "Ga", "As", "Ga", "As", "Ga", "As", "Ga", "As", "Ga", "As", "Ga", "As", "As", "As", "As", "As", "Ga", "Ga", "Ga", "Ga", "Ga", "Ga", "Ga", "As", "Ga", "As", "As", "As", "Hf", "As", "Ga", "Ga", "As", "As", "Ga", "Ga", "As", "As", "Hf", "Hf", "Hf", "Hf", "Hf", "Hf", "Hf", "Hf", "Hf", "Hf", "Hf", "Hf", "Hf", "Hf", "Hf", "Hf", "Hf", "Hf", "Hf", "Hf", "Hf", "Hf", "Hf", "Hf", "Hf", "Hf", "Hf", "Hf", "Hf", "Hf", "Hf", "Hf", "Hf", "Hf", "Hf", "Hf", "Hf", "Hf", "Hf", "Hf", "Hf", "Hf", "Hf", "Hf"], "cartesian_positions_angstrom": [[5.136, 2.831, -15.313], [3.761, 8.044, -15.28], [7.435, 1.052, -15.279], [0.777, 7.158, -15.377], [5.906, 6.046, -15.441], [3.031, 5.035, -15.299], [6.701, 8.949, -15.066], [2.326, 1.962, -15.198], [1.606, 10.216, -15.072], [0.104, 4.128, -14.919], [4.608, 11.167, -14.829], [7.292, 10.797, -13.168], [1.472, 5.893, -13.143], [5.436, 4.465, -13.146], [0.607, 2.316, -13.024], [3.372, 9.362, -13.028], [2.912, 3.641, -12.598], [5.884, 1.802, -12.459], [0.911, 8.696, -12.325], [2.48, 0.428, -12.339], [6.954, 6.583, -12.676], [3.868, 6.688, -12.232], [5.722, 9.2, -11.834], [0.754, 2.688, -10.44], [3.59, 2.123, -10.515], [5.565, 4.327, -10.355], [1.904, 7.354, -10.146], [0.612, 10.996, -10.377], [2.744, 4.968, -10.2], [5.65, 7.063, -10.192], [4.621, 11.14, -10.211], [0.181, 5.496, -10.368], [6.548, 1.47, -9.827], [2.021, 2.62, -8.106], [2.01, 8.536, -8.007], [6.015, 8.522, -8.041], [8.037, 9.955, -8.115], [3.854, 4.318, -8.02], [4.033, 9.987, -8.058], [5.916, 2.891, -7.868], [7.837, 4.353, -8.127], [0.0, 0.0, -6.015], [6.015, 7.088, -6.015], [0.0, 5.671, -6.015], [6.015, 1.418, -6.015], [4.01, 0.0, -6.015], [2.005, 7.088, -6.015], [4.01, 5.671, -6.015], [2.005, 1.418, -6.015], [2.005, 2.835, -4.01], [0.0, 9.924, -4.01], [2.005, 8.506, -4.01], [0.0, 4.253, -4.01], [6.015, 2.835, -4.01], [4.01, 9.924, -4.01], [6.015, 8.506, -4.01], [4.01, 4.253, -4.01], [4.01, 5.671, -2.005], [2.005, 1.418, -2.005], [4.01, 11.341, -2.005], [2.005, 7.088, -2.005], [8.019, 5.671, -2.005], [6.015, 1.418, -2.005], [8.019, 11.341, -2.005], [6.015, 7.088, -2.005], [6.015, 8.506, 0.0], [4.01, 4.253, 0.0], [6.015, 2.835, 0.0], [4.01, 9.924, 0.0], [2.005, 8.506, 0.0], [0.0, 4.253, 0.0], [2.005, 2.835, 0.0], [0.0, 9.924, 0.0], [0.0, 0.0, 2.005], [6.015, 7.088, 2.005], [0.0, 5.671, 2.005], [6.015, 1.418, 2.005], [4.01, 0.0, 2.005], [2.005, 7.088, 2.005], [4.01, 5.671, 2.005], [2.005, 1.418, 2.005], [2.005, 2.835, 4.01], [0.0, 9.924, 4.01], [2.005, 8.506, 4.01], [0.0, 4.253, 4.01], [6.015, 2.835, 4.01], [4.01, 9.924, 4.01], [6.015, 8.506, 4.01], [4.01, 4.253, 4.01], [4.01, 5.671, 6.015], [2.005, 1.418, 6.015], [4.01, 0.0, 6.015], [2.005, 7.088, 6.015], [0.0, 5.671, 6.015], [6.015, 1.418, 6.015], [0.0, 0.0, 6.015], [6.015, 7.088, 6.015], [3.981, 9.905, 7.978], [0.009, 9.949, 8.011], [4.026, 4.241, 8.065], [-0.004, 4.231, 8.108], [6.018, 8.583, 7.921], [1.989, 8.542, 7.934], [2.025, 2.834, 8.02], [6.004, 2.798, 8.071], [3.933, 11.257, 9.975], [4.078, 5.773, 9.962], [0.05, 5.844, 9.983], [6.035, 7.185, 9.885], [7.982, 11.268, 10.066], [2.08, 7.182, 9.938], [5.936, 1.276, 10.098], [1.963, 1.441, 10.119], [1.657, 3.953, 11.889], [7.939, 9.811, 12.102], [5.969, 8.201, 12.074], [1.957, 8.218, 12.148], [3.903, 10.101, 12.278], [4.043, 5.09, 12.332], [5.5, 1.423, 12.502], [2.714, 1.517, 12.537], [7.943, 5.861, 12.571], [8.001, 2.183, 12.796], [6.094, 9.801, 14.305], [1.011, 10.92, 14.328], [5.417, 6.51, 14.316], [2.327, 5.707, 14.377], [4.464, 3.476, 14.431], [0.258, 7.839, 14.379], [3.25, 8.677, 14.564], [3.924, 0.409, 14.606], [7.494, 4.345, 14.64], [1.71, 2.584, 14.826], [6.734, 1.464, 14.947], [6.377, 7.935, 16.94], [0.568, 5.943, 16.995], [5.677, 4.847, 17.026], [1.323, 9.012, 16.981], [3.508, 6.915, 17.015], [4.273, 10.042, 17.086], [2.0, 0.706, 17.12], [7.14, 10.958, 17.104], [2.775, 3.942, 17.184], [4.866, 1.834, 17.19], [7.899, 2.843, 17.299], [3.096, 8.697, 19.627], [0.175, 7.683, 19.603], [5.281, 6.652, 19.611], [3.816, 0.414, 19.667], [0.894, 10.76, 19.63], [6.013, 9.716, 19.675], [4.581, 3.617, 19.705], [1.699, 2.539, 19.729], [6.753, 1.472, 19.707], [2.336, 5.633, 19.696], [7.476, 4.639, 19.72], [1.304, 8.995, 22.158], [6.42, 7.972, 22.239], [3.476, 6.88, 22.23], [1.986, 0.727, 22.178], [7.074, 11.025, 22.28], [4.22, 9.948, 22.253], [2.775, 3.865, 22.37], [7.873, 2.852, 22.228], [4.913, 1.804, 22.14], [0.598, 5.907, 22.341], [5.697, 4.856, 22.343]]}, "structure_relaxed_in_r2scan": {"lattice_angstrom": [[8.019, 0.0, 0.0], [0.0, 11.341, 0.0], [-2.135, 5.778, 40.078]], "species": ["Hf", "Hf", "Hf", "Hf", "Hf", "Hf", "Hf", "Hf", "Hf", "Hf", "Hf", "As", "As", "As", "As", "As", "Hf", "Hf", "Hf", "Hf", "Hf", "Hf", "Hf", "Hf", "As", "Hf", "As", "Ga", "Ga", "As", "Ga", "Ga", "As", "Ga", "Ga", "Ga", "As", "As", "As", "Ga", "As", "Ga", "As", "Ga", "As", "Ga", "As", "Ga", "As", "Ga", "As", "Ga", "As", "Ga", "As", "Ga", "As", "Ga", "As", "Ga", "As", "Ga", "As", "Ga", "As", "Ga", "As", "Ga", "As", "Ga", "As", "Ga", "As", "Ga", "As", "Ga", "As", "Ga", "As", "Ga", "As", "Ga", "As", "Ga", "As", "Ga", "As", "Ga", "As", "Ga", "As", "Ga", "As", "Ga", "As", "Ga", "As", "As", "As", "As", "As", "Ga", "Ga", "Ga", "Ga", "Ga", "Ga", "Ga", "As", "Ga", "As", "As", "As", "Hf", "As", "Ga", "Ga", "As", "As", "Ga", "Ga", "As", "As", "Hf", "Hf", "Hf", "Hf", "Hf", "Hf", "Hf", "Hf", "Hf", "Hf", "Hf", "Hf", "Hf", "Hf", "Hf", "Hf", "Hf", "Hf", "Hf", "Hf", "Hf", "Hf", "Hf", "Hf", "Hf", "Hf", "Hf", "Hf", "Hf", "Hf", "Hf", "Hf", "Hf", "Hf", "Hf", "Hf", "Hf", "Hf", "Hf", "Hf", "Hf", "Hf", "Hf", "Hf"], "cartesian_positions_angstrom": [[5.149, 2.754, -15.351], [3.858, 8.022, -15.337], [7.455, 1.02, -15.336], [0.861, 7.11, -15.397], [5.989, 6.036, -15.455], [3.121, 4.999, -15.281], [6.756, 8.933, -15.157], [2.36, 1.91, -15.241], [1.607, 10.166, -15.133], [0.171, 4.066, -14.917], [4.626, 11.098, -14.876], [7.309, 10.742, -13.233], [1.444, 5.812, -13.155], [5.393, 4.388, -13.209], [0.603, 2.221, -13.02], [3.294, 9.311, -13.12], [2.848, 3.594, -12.582], [5.819, 1.734, -12.532], [0.868, 8.685, -12.274], [2.553, 0.377, -12.359], [6.954, 6.478, -12.668], [3.84, 6.607, -12.287], [5.621, 9.246, -11.996], [0.732, 2.647, -10.438], [3.605, 2.096, -10.544], [5.531, 4.366, -10.42], [1.913, 7.354, -10.138], [0.713, 11.018, -10.295], [2.725, 4.959, -10.208], [5.618, 7.143, -10.264], [4.554, 11.078, -10.225], [0.137, 5.517, -10.284], [6.482, 1.454, -9.893], [2.025, 2.59, -8.116], [2.04, 8.536, -7.998], [6.024, 8.504, -8.087], [8.058, 9.951, -8.102], [3.872, 4.29, -8.024], [4.048, 9.986, -8.026], [5.946, 2.874, -7.914], [7.88, 4.336, -8.075], [0.0, 0.0, -6.015], [6.015, 7.088, -6.015], [0.0, 5.671, -6.015], [6.015, 1.418, -6.015], [4.01, 0.0, -6.015], [2.005, 7.088, -6.015], [4.01, 5.671, -6.015], [2.005, 1.418, -6.015], [2.005, 2.835, -4.01], [0.0, 9.924, -4.01], [2.005, 8.506, -4.01], [0.0, 4.253, -4.01], [6.015, 2.835, -4.01], [4.01, 9.924, -4.01], [6.015, 8.506, -4.01], [4.01, 4.253, -4.01], [4.01, 5.671, -2.005], [2.005, 1.418, -2.005], [4.01, 11.341, -2.005], [2.005, 7.088, -2.005], [8.019, 5.671, -2.005], [6.015, 1.418, -2.005], [8.019, 11.341, -2.005], [6.015, 7.088, -2.005], [6.015, 8.506, 0.0], [4.01, 4.253, 0.0], [6.015, 2.835, 0.0], [4.01, 9.924, 0.0], [2.005, 8.506, 0.0], [0.0, 4.253, 0.0], [2.005, 2.835, 0.0], [0.0, 9.924, 0.0], [0.0, 0.0, 2.005], [6.015, 7.088, 2.005], [0.0, 5.671, 2.005], [6.015, 1.418, 2.005], [4.01, 0.0, 2.005], [2.005, 7.088, 2.005], [4.01, 5.671, 2.005], [2.005, 1.418, 2.005], [2.005, 2.835, 4.01], [0.0, 9.924, 4.01], [2.005, 8.506, 4.01], [0.0, 4.253, 4.01], [6.015, 2.835, 4.01], [4.01, 9.924, 4.01], [6.015, 8.506, 4.01], [4.01, 4.253, 4.01], [4.01, 5.671, 6.015], [2.005, 1.418, 6.015], [4.01, 0.0, 6.015], [2.005, 7.088, 6.015], [0.0, 5.671, 6.015], [6.015, 1.418, 6.015], [0.0, 0.0, 6.015], [6.015, 7.088, 6.015], [3.99, 9.887, 7.952], [0.006, 9.953, 8.005], [4.013, 4.234, 8.04], [-0.011, 4.242, 8.086], [6.029, 8.558, 7.953], [1.985, 8.548, 7.942], [2.004, 2.834, 8.026], [6.0, 2.801, 8.082], [3.925, 11.227, 9.957], [4.035, 5.742, 9.968], [0.052, 5.814, 10.02], [6.02, 7.152, 9.911], [7.979, 11.28, 10.073], [2.073, 7.19, 9.931], [5.915, 1.272, 10.067], [1.976, 1.426, 10.09], [1.724, 3.945, 11.924], [7.988, 9.806, 12.095], [5.947, 8.211, 12.099], [2.027, 8.195, 12.162], [3.984, 10.12, 12.269], [4.113, 5.068, 12.342], [5.486, 1.436, 12.489], [2.644, 1.472, 12.563], [8.03, 5.854, 12.595], [7.936, 2.307, 12.819], [6.089, 9.792, 14.33], [0.942, 10.913, 14.373], [5.39, 6.515, 14.366], [2.367, 5.739, 14.403], [4.444, 3.421, 14.419], [0.239, 7.845, 14.364], [3.262, 8.718, 14.604], [3.936, 0.38, 14.607], [7.522, 4.4, 14.701], [1.686, 2.585, 14.839], [6.71, 1.521, 14.98], [6.377, 7.928, 16.919], [0.595, 5.972, 17.03], [5.672, 4.849, 17.022], [1.321, 9.053, 16.933], [3.517, 6.94, 17.05], [4.305, 10.067, 17.135], [1.986, 0.676, 17.118], [7.139, 10.94, 17.107], [2.8, 3.996, 17.155], [4.812, 1.848, 17.195], [7.917, 2.886, 17.335], [3.105, 8.697, 19.668], [0.192, 7.68, 19.633], [5.29, 6.644, 19.632], [3.81, 0.381, 19.698], [0.89, 10.768, 19.664], [6.022, 9.704, 19.707], [4.585, 3.63, 19.707], [1.74, 2.535, 19.734], [6.754, 1.429, 19.694], [2.332, 5.618, 19.711], [7.478, 4.652, 19.738], [1.321, 9.027, 22.2], [6.436, 8.003, 22.275], [3.468, 6.893, 22.274], [2.019, 0.742, 22.257], [7.086, 11.035, 22.378], [4.242, 9.944, 22.358], [2.8, 3.892, 22.383], [7.887, 2.861, 22.255], [4.949, 1.839, 22.185], [0.62, 5.909, 22.41], [5.712, 4.879, 22.376]]}}], "notes_on_the_results": {"notes": ["in cells 3 and 4 the two interfaces together are rich in the semiconductor's anions, as the search could choose among a face's endings and add atoms; a real contact with fewer to draw on could have another barrier", "at electron barriers under 0.23 eV the Fermi level is inside r²SCAN's own conduction band, whose electrons may hold the barrier up", "in all of its cells the two crystals have mixed, so the interface isn't abrupt: the barrier there is that of the mixed layer found, and not of the contact's own crystal and face, and the interface energy includes the heat of that reaction, as far as this thin cell and short search let it go", "the search could add or remove atoms at the chemical potentials given, as if from a reservoir, and the interface energy includes what that gained; had the two crystals been their only source, with pure elements left over, the same cells would give −0.26 J/m², or less if those elements reacted in turn", "the calculated gap is 0.2 to 0.4 eV narrower than the measured one"]}, "run_times": ["structure search with the learned potential PET-MAD, 4 runs (139 to 167 atoms): 404 to 494 s each on 16 vCPUs (Intel Xeon).", "r²SCAN relaxation in our DFT code, 4 runs (139 to 167 atoms): 398 to 1,227 s each on 16 vCPUs (AMD EPYC, Intel Xeon).", "r²SCAN single point in our DFT code (158 atoms): 960 s on 60 vCPUs (AMD EPYC).", "r²SCAN single point in our DFT code (139 atoms): 337 s on 16 vCPUs (AMD EPYC).", "r²SCAN single point in our DFT code, 2 runs (161 to 167 atoms): 218 to 231 s each on 60 vCPUs (AMD EPYC)."]}